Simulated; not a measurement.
{"formula": "KCa4(BO3)3", "space_group": "Ama2", "property": "point defect", "of": {"defect": "O vacancy", "site": ["O", "4b", 0.25, 0.0342, 0.586]}, "method": {"name": "HSE06 supercell at one k-point, with the atoms held where r²SCAN left them after a search in PBEsol, and corrected for its size", "program": "VASP 6.6.1, with our DFT code for the band gap and the permittivities, and pydefect 0.10.1 for the correction", "known_error": "Seven anion vacancies' levels were 0.5 eV from measured ones on average."}, "notes": ["The remaining notes are on the crystal's structure and ground state.", "The gap in r²SCAN is typically 20 to 30% too narrow, by our tests."], "caution": "Some of these results are doubtful; see the notes after them.", "values": {"host_band_gap_eV": 6.49, "stable_charges": [2, 0, -1, -2], "transition_levels": [{"charges": "+2/0", "above_valence_band_eV": 3.86, "below_conduction_band_eV": 2.63}, {"charges": "0/-1", "above_valence_band_eV": 5.96, "below_conduction_band_eV": 0.52}, {"charges": "-1/-2", "above_valence_band_eV": 6.14, "below_conduction_band_eV": 0.34}]}, "structure": {"cell": {"a": 10.602, "b": 11.477, "c": 6.508}, "sites": [["K", "4b", 0.25, 0.0812, 0.0005], ["Ca", "4a", 0, 0, 0.469], ["Ca", "4b", 0.25, 0.3468, 0.2413], ["Ca", "8c", 0.0288, 0.2866, 0.6102], ["B", "4a", 0, 0, 0.8963], ["B", "4b", 0.25, 0.1211, 0.4438], ["B", "4b", 0.25, 0.3267, 0.8184], ["O", "4a", 0, 0, 0.1063], ["O", "4b", 0.25, 0.0342, 0.586], ["O", "4b", 0.25, 0.3523, 0.6134], ["O", "8c", 0.0264, 0.3983, 0.2909], ["O", "8c", 0.1376, 0.1657, 0.3636], ["O", "8c", 0.1379, 0.3087, 0.924]], "relaxed_in": "r²SCAN", "starting_structure": "a measured one from the Crystallography Open Database"}, "ground_state": {"method": "r²SCAN", "program": "our DFT code", "energy_above_hull_meV_per_atom": 0, "magnetic_order": "none"}, "notes_on_the_results": {"notes": ["Charges from +2 to −2 were calculated, in a supercell of 102 atoms whose images lie 10.6 Å apart. There, at one mean-value k-point, away from Γ, VASP relaxed eleven defect structures with PBEsol, and then, with r²SCAN, the best at each charge that the defect held. A relaxation stops, often at its first step in the second functional, once it is predicted to gain under 4 meV more in the first or 8 meV in the second, and that gain is counted. One that runs out of steps may have up to 50 meV left. The size correction (after Kumagai and Oba) uses a static permittivity of 9 to 25 by axis. Of three sites it is on the one that is lowest at a charge of +2, by 0.40 and 1.67 eV in PBEsol. Its other charges were started only there, and on another site its levels may differ. Of the six sites that O has, only three were calculated.", "VASP then ran HSE06 on five of the defect's structures and on the perfect cell, with the atoms held. Those are the states that were stable in r²SCAN or might become so, and the hybrid hasn't tested any other charge. The valence-band top is the perfect cell's highest level, moved by r²SCAN's step from its k-point to the true top, and the gap of 6.5 eV is HSE06's by our DFT code.", "As the Fermi level rises through the gap, the defect's charge goes from +2 to 0, then −1, then −2. (+2/0) lies 3.86 eV above the valence-band top and 2.63 eV below the conduction-band bottom. It takes more than one electron at once (negative U), and there the charge +1 lies 0.20 eV higher. (0/−1) lies 5.96 eV above the valence-band top and 0.52 eV below the conduction-band bottom. (−1/−2) lies 6.14 eV above the valence-band top and 0.34 eV below the conduction-band bottom.", "Counting from the valence-band top, the study from r²SCAN's energies, in the same gap, has (+2/0) at 3.70 eV; (0/−1) at 5.83 eV; (−1/−2) at 6.08 eV.", "At a charge of +2, its nearest B (at first 1.36 Å away) moves about 0.55 Å outwards. At a charge of 0, its nearest B (at first 1.36 Å away) moves about 0.1 Å inwards. At a charge of −1, with one unpaired electron, its nearest B (at first 1.36 Å away) moves about 0.1 Å inwards. At a charge of −2, its nearest B (at first 1.36 Å away) moves about 0.1 Å inwards.", "The charge −1 is stable by only 0.09 eV, which is within this method's error, so it may not be stable at all. In the study in r²SCAN, the last electron at a charge of −1 and −2 is bound hardly more deeply, if at all, than one that traps itself in the perfect crystal, which gains 0.70 eV with its self-interaction avoided. So it may belong or pass to the host, and those charges may not be stable. HSE06 often makes so wide a gap too narrow, by a few tenths of an eV or, in the widest, by over 2 eV, so levels may lie further from one edge or both than is given, and one just inside the true gap may be missed."]}, "run_times": {"this_property": ["Our DFT code, r²SCAN single point (34 atoms, 24 k-points): 20 s on 4 vCPUs (AMD EPYC).", "Our DFT code, HSE06 single point with band energies (34 atoms, 18 k-points, bands at 3 k-points): 2.5 min on 16 vCPUs (AMD EPYC).", "Our DFT code, r²SCAN single point with band energies (34 atoms, 75 k-points, bands at 4 k-points): 12 s on 16 vCPUs (AMD EPYC).", "Our DFT code, r²SCAN DFPT Γ-point phonons, permittivity and Born charges with their ground state (34 atoms, 24 k-points, further k-points of its own for the field's response): 1.7 min on 16 vCPUs (AMD EPYC).", "pydefect, finite-size charge corrections, 18 runs: 2 to 6 s each on 4 vCPUs (AMD EPYC), summing to 51 s.", "Its runs, timed or not, include those on the perfect crystal, and the semilocal search for the defect's structures."]}}